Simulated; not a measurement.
{"material": "amorphous SiO₂/largely crystalline HfO₂ with an oxide layer of 75% Sn and 25% Ga", "family": "dipole layers between amorphous silica and largely crystalline hafnia", "design": {"dopant": "Sn", "codopant": "Ga", "share": 25}, "added_cations_1e14_per_cm2": {"Ga": 1.81, "Sn": 5.44}, "method": "Learned potentials made this structure. NEP89 quenched the two films, and PET-MAD relaxed them, and then, with every mass set to 25 u, melted the middle of the stack at 5000 K, held it at 3200 K for 4.5 ps, cooled it to 1400 K in 9 ps and then to 100 K, and relaxed it. r²SCAN at 500 eV (PAW, Γ point, dipole correction) then relaxed it for up to 12 steps, towards 0.12 eV/Å. Atoms tagged 0 stayed where the potentials put them, and those tagged 2 moved as one body. The undoped stacks' and crystalline oxides' values were calculated beforehand in the DFT code, with the same PAW files. A threshold shift is the vacuum step of a blank, which is the same stack with a layer of HfO₂, less this stack's.", "check_against_measurements": "This method missed its check: for six elements, differences between mean shifts were 0.32 V off, where 0.25 was allowed and predicting no change gives 0.44. That supports a large change's direction, and not its size. The other quantities are unchecked. No measured shift was compared for Ga. No measured shift was compared for Sn.", "limits": "There is no silicon channel, gate metal or fixed charge, and the layer was put at the interface by hand. The potentials have no explicit long-range electrostatics. PET-MAD's energies favour large dipoles more than r²SCAN's do, so it probably exaggerates differences between layers. The slab's free faces can set its gap. The melt's height is fixed by an assumed volume for each oxide, which the added thickness mostly repeats.", "note": "This is one small glass. Its step scatters from glass to glass by 0.6 to 1.2 V, depending on the layer, so only the mean of many is a prediction. A state's shares are as the DFT code divides it among the atoms, and another division would give other shares.", "zero_of_the_shifts": "The blank only adds HfO₂ to HfO₂, which should shift nothing, yet its vacuum step lies 0.26 ± 0.05 V from that of the stack with no layer, for an unknown cause. So the zero of these shifts is unsure by about that much, and those from the blank were mostly more negative than the measured ones.", "threshold_shift_of_all_cells_V": {"mean": 0.114, "standard_error": 0.069, "cells": 120, "mean_from_the_stack_with_no_layer": 0.375}, "r2SCAN": {"vacuum_step_hafnia_less_silica_eV": -2.659, "slab_gap_eV": 2.975, "highest_filled_state_shares": {"O": 0.95, "Si": 0.01, "Hf": 0.03, "Sn": 0.0, "Ga": 0.0}, "lowest_empty_state_shares": {"O": 0.57, "Si": 0.02, "Hf": 0.1, "Sn": 0.3, "Ga": 0.01}, "threshold_shift_V": 1.382, "largest_force_left_eV_per_angstrom": 0.09, "dopants": {"Ga": {"effective_coordination_number": 3.86, "oxygen_bond_angstrom": 1.822, "share_of_its_oxygens_on_Si": 0.38, "share_of_its_oxygens_on_Hf": 0.62}, "Sn": {"effective_coordination_number": 4.95, "oxygen_bond_angstrom": 2.02, "share_of_its_oxygens_on_Si": 0.29, "share_of_its_oxygens_on_Hf": 0.67}}, "Si_O_Si_bridges": 41, "oxygens_on_one_Si": 14, "O_O_bonds": 0}, "structure_from_the_learned_potentials": {"cell_angstrom": [10.5, 10.5, 29.0], "elements": "O O O O O O Si O Si Si Si O O O O O Si Si Si O O O O O O Si Si Si O O O Si O O O O Si O O O O Si O O O O Si Si O O Si Si O O Si O O O O O Si Si Si Si O O O Si O O O Si O O Hf O O Hf Hf Hf O O O Hf O O O O Hf O O O Hf O O Hf O O O O Hf O Hf O O Hf O O O O O O Hf Hf Hf O Hf Hf O O O Hf Hf O Hf O O O Hf O Hf O O O O O O O O Hf Hf O O Hf Sn O O Ga O O O Ga O Sn O O O O Sn O O Sn O Sn Sn O O", "tags": "01000110010010111010110110011101111010000110111101110000110000011010101022221112112112212212212122211122122221112211111112221112121121212122221111111111111111111111111", "positions_angstrom": [[2.609, 7.785, 8.125], [6.26, 7.212, 11.879], [5.663, 5.964, 8.342], [4.306, 8.141, 6.177], [8.296, 1.01, 6.014], [8.619, 8.312, 11.478], [8.097, 9.809, 11.091], [8.242, 5.737, 7.337], [5.286, 4.387, 8.276], [9.647, 4.683, 11.595], [10.488, 8.053, 6.291], [6.395, 3.799, 7.267], [2.839, 5.392, 11.633], [2.153, 3.563, 5.557], [5.566, 3.708, 9.695], [1.112, 9.707, 9.426], [1.645, 6.495, 11.722], [8.825, 5.439, 5.851], [1.28, 8.152, 8.985], [3.838, 4.085, 7.614], [5.194, 1.13, 10.22], [2.106, 7.401, 12.977], [0.274, 1.742, 5.847], [6.528, 2.72, 12.008], [9.014, 1.476, 17.259], [6.728, 1.001, 6.344], [0.624, 3.317, 6.091], [1.834, 1.936, 13.267], [7.724, 6.965, 9.573], [9.405, 0.159, 10.628], [6.477, 1.127, 7.972], [5.87, 0.157, 9.116], [0.304, 5.688, 12.078], [7.048, 9.81, 9.839], [4.02, 3.059, 11.58], [6.797, 8.0, 7.361], [0.702, 3.383, 9.243], [1.538, 8.068, 5.773], [9.853, 0.628, 8.041], [2.889, 5.972, 6.102], [6.051, 10.086, 5.92], [2.771, 6.735, 14.324], [0.758, 1.822, 9.666], [4.785, 4.361, 5.197], [1.553, 2.954, 12.037], [2.152, 3.922, 9.715], [2.666, 3.838, 11.244], [0.023, 0.409, 9.481], [9.567, 6.902, 5.553], [10.01, 4.103, 10.104], [6.637, 7.845, 16.405], [7.69, 7.005, 11.169], [9.976, 4.324, 5.521], [4.895, 9.647, 8.242], [7.15, 6.618, 8.154], [6.222, 2.207, 5.36], [2.943, 7.926, 15.411], [1.367, 7.297, 10.349], [7.487, 4.775, 5.088], [0.604, 3.731, 7.646], [3.409, 4.463, 6.08], [5.507, 8.925, 6.923], [6.265, 3.812, 5.646], [5.393, 2.613, 10.873], [5.426, 0.274, 15.119], [0.049, 7.833, 7.943], [9.28, 3.595, 12.722], [2.859, 7.511, 6.542], [8.288, 5.576, 11.601], [9.984, 9.557, 5.942], [5.78, 6.461, 16.844], [9.77, 0.587, 6.434], [8.892, 3.594, 21.898], [1.9, 8.846, 21.905], [7.143, 10.259, 22.383], [3.643, 1.2, 23.912], [0.288, 4.686, 20.304], [2.765, 7.658, 17.319], [1.5, 2.888, 19.862], [5.394, 2.346, 23.486], [10.397, 9.993, 20.289], [6.842, 5.309, 14.167], [3.648, 8.891, 23.863], [8.85, 0.806, 19.156], [5.366, 0.95, 18.754], [1.896, 6.124, 22.095], [7.146, 6.45, 23.907], [9.341, 4.619, 18.008], [7.144, 5.009, 22.382], [1.895, 3.596, 21.901], [1.634, 0.99, 19.027], [5.398, 3.592, 21.899], [3.644, 10.258, 22.387], [6.986, 4.851, 20.225], [8.894, 8.843, 21.901], [5.456, 6.034, 19.1], [0.146, 6.45, 23.91], [5.393, 0.872, 22.098], [7.145, 1.201, 23.908], [8.152, 1.542, 14.421], [0.629, 5.846, 18.506], [8.84, 9.661, 15.038], [8.894, 2.347, 23.483], [3.646, 3.641, 23.857], [4.209, 4.956, 20.162], [1.897, 7.595, 23.487], [1.895, 0.873, 22.097], [0.144, 1.201, 23.91], [3.647, 6.448, 23.908], [3.541, 2.539, 19.654], [5.48, 3.197, 14.759], [10.039, 2.27, 19.846], [0.145, 10.26, 22.386], [3.645, 5.009, 22.382], [8.601, 8.277, 19.907], [7.508, 2.39, 19.532], [5.494, 3.058, 19.735], [1.977, 3.973, 16.106], [3.38, 2.256, 16.582], [1.604, 7.613, 19.155], [8.168, 7.378, 16.586], [5.396, 7.596, 23.483], [1.895, 2.346, 23.485], [0.144, 8.892, 23.861], [5.49, 9.341, 19.301], [3.7, 10.018, 20.313], [1.323, 3.799, 18.132], [8.895, 0.87, 22.095], [1.825, 9.487, 19.747], [5.393, 8.844, 21.899], [7.55, 3.334, 13.603], [7.314, 10.127, 20.176], [5.396, 6.121, 22.093], [9.551, 6.714, 19.416], [7.142, 8.892, 23.858], [0.211, 2.956, 15.792], [7.145, 3.643, 23.86], [7.871, 3.774, 15.76], [0.142, 3.643, 23.857], [0.145, 5.011, 22.383], [8.896, 7.596, 23.486], [8.896, 6.122, 22.096], [0.537, 10.105, 16.334], [8.805, 3.981, 19.825], [4.178, 1.713, 14.722], [6.135, 9.028, 17.381], [2.99, 9.639, 17.892], [9.219, 3.274, 16.808], [3.129, 0.92, 13.228], [4.315, 7.631, 18.82], [4.265, 6.132, 14.112], [5.86, 6.74, 13.554], [0.505, 1.133, 13.624], [9.74, 8.604, 16.555], [8.982, 9.396, 18.278], [1.85, 5.5, 14.864], [2.639, 5.662, 17.396], [0.557, 7.164, 16.903], [6.114, 4.639, 15.999], [2.5, 2.957, 14.408], [7.261, 10.359, 12.351], [3.464, 1.075, 18.167], [6.736, 7.586, 19.694], [9.981, 0.938, 15.283], [7.086, 10.222, 14.274], [5.641, 4.168, 17.988], [6.387, 8.191, 14.788]]}, "structure_after_r2SCAN": {"cell_angstrom": [10.5, 10.5, 29.0], "elements": "O O O O O O Si O Si Si Si O O O O O Si Si Si O O O O O O Si Si Si O O O Si O O O O Si O O O O Si O O O O Si Si O O Si Si O O Si O O O O O Si Si Si Si O O O Si O O O Si O O Hf O O Hf Hf Hf O O O Hf O O O O Hf O O O Hf O O Hf O O O O Hf O Hf O O Hf O O O O O O Hf Hf Hf O Hf Hf O O O Hf Hf O Hf O O O Hf O Hf O O O O O O O O Hf Hf O O Hf Sn O O Ga O O O Ga O Sn O O O O Sn O O Sn O Sn Sn O O", "tags": "01000110010010111010110110011101111010000110111101110000110000011010101022221112112112212212212122211122122221112211111112221112121121212122221111111111111111111111111", "positions_angstrom": [[2.609, 7.785, 8.125], [6.269, 7.276, 11.847], [5.663, 5.964, 8.342], [4.306, 8.141, 6.177], [8.296, 1.01, 6.014], [8.638, 8.34, 11.471], [8.123, 9.838, 11.074], [8.242, 5.737, 7.337], [5.286, 4.387, 8.276], [9.652, 4.723, 11.592], [10.488, 8.053, 6.291], [6.395, 3.799, 7.267], [2.832, 5.438, 11.647], [2.153, 3.563, 5.557], [5.581, 3.716, 9.699], [1.133, 9.728, 9.409], [1.634, 6.54, 11.725], [8.825, 5.439, 5.851], [1.281, 8.166, 8.975], [3.838, 4.085, 7.614], [5.216, 1.138, 10.235], [2.088, 7.464, 12.973], [0.274, 1.742, 5.847], [6.489, 2.767, 12.052], [9.028, 1.621, 17.273], [6.728, 1.001, 6.344], [0.624, 3.317, 6.091], [1.834, 2.005, 13.268], [7.747, 6.971, 9.564], [9.431, 0.186, 10.623], [6.477, 1.127, 7.972], [5.875, 0.159, 9.115], [0.299, 5.727, 12.101], [7.06, 9.819, 9.839], [4.001, 3.085, 11.558], [6.797, 8.0, 7.361], [0.702, 3.408, 9.239], [1.538, 8.068, 5.773], [9.853, 0.628, 8.041], [2.889, 5.972, 6.102], [6.051, 10.086, 5.92], [2.796, 6.836, 14.31], [0.771, 1.847, 9.664], [4.785, 4.361, 5.197], [1.543, 3.019, 12.043], [2.142, 3.972, 9.714], [2.658, 3.889, 11.237], [0.043, 0.43, 9.468], [9.567, 6.902, 5.553], [10.015, 4.137, 10.108], [6.65, 7.987, 16.393], [7.704, 7.043, 11.153], [9.976, 4.324, 5.521], [4.895, 9.647, 8.242], [7.15, 6.618, 8.154], [6.222, 2.207, 5.36], [2.956, 8.028, 15.4], [1.345, 7.32, 10.347], [7.487, 4.775, 5.088], [0.604, 3.731, 7.646], [3.409, 4.463, 6.08], [5.507, 8.925, 6.923], [6.265, 3.812, 5.646], [5.386, 2.63, 10.875], [5.452, 0.416, 15.068], [0.049, 7.833, 7.943], [9.28, 3.638, 12.726], [2.859, 7.511, 6.542], [8.283, 5.609, 11.614], [9.984, 9.557, 5.942], [5.788, 6.608, 16.836], [9.77, 0.587, 6.434], [8.939, 3.739, 21.91], [1.946, 8.99, 21.917], [7.189, 10.403, 22.395], [3.689, 1.344, 23.924], [0.338, 4.832, 20.311], [2.797, 7.795, 17.31], [1.539, 3.033, 19.864], [5.441, 2.49, 23.498], [10.432, 10.127, 20.299], [6.871, 5.441, 14.17], [3.695, 9.035, 23.875], [8.883, 0.952, 19.162], [5.407, 1.086, 18.756], [1.942, 6.268, 22.107], [7.192, 6.594, 23.919], [9.383, 4.752, 18.014], [7.191, 5.153, 22.394], [1.942, 3.74, 21.912], [1.677, 1.131, 19.051], [5.444, 3.737, 21.911], [3.69, 10.402, 22.398], [7.032, 5.004, 20.238], [8.941, 8.988, 21.913], [5.498, 6.186, 19.096], [0.192, 6.594, 23.921], [5.44, 1.016, 22.109], [7.191, 1.345, 23.92], [8.152, 1.666, 14.429], [0.664, 5.993, 18.505], [8.845, 9.787, 15.05], [8.94, 2.491, 23.495], [3.692, 3.785, 23.869], [4.262, 5.104, 20.174], [1.943, 7.739, 23.499], [1.942, 1.017, 22.109], [0.19, 1.345, 23.922], [3.693, 6.592, 23.92], [3.586, 2.679, 19.655], [5.454, 3.355, 14.772], [10.082, 2.408, 19.858], [0.191, 10.404, 22.398], [3.692, 5.153, 22.393], [8.643, 8.418, 19.919], [7.546, 2.54, 19.547], [5.534, 3.215, 19.737], [1.995, 4.066, 16.111], [3.407, 2.363, 16.582], [1.651, 7.754, 19.163], [8.179, 7.518, 16.598], [5.442, 7.74, 23.495], [1.941, 2.49, 23.497], [0.19, 9.036, 23.873], [5.53, 9.485, 19.294], [3.741, 10.152, 20.323], [1.358, 3.924, 18.137], [8.941, 1.014, 22.107], [1.861, 9.624, 19.751], [5.44, 8.988, 21.91], [7.544, 3.451, 13.588], [7.359, 10.276, 20.193], [5.442, 6.265, 22.105], [9.584, 6.85, 19.432], [7.189, 9.036, 23.87], [0.22, 3.08, 15.801], [7.191, 3.787, 23.871], [7.865, 3.893, 15.773], [0.188, 3.787, 23.868], [0.191, 5.155, 22.394], [8.942, 7.74, 23.498], [8.942, 6.267, 22.107], [0.535, 10.247, 16.361], [8.846, 4.125, 19.832], [4.192, 1.846, 14.704], [6.158, 9.173, 17.37], [3.006, 9.782, 17.891], [9.228, 3.416, 16.805], [3.141, 1.007, 13.245], [4.355, 7.778, 18.823], [4.296, 6.264, 14.094], [5.89, 6.869, 13.537], [0.513, 1.204, 13.652], [9.747, 8.741, 16.556], [9.01, 9.53, 18.289], [1.904, 5.598, 14.888], [2.655, 5.806, 17.423], [0.573, 7.318, 16.916], [6.13, 4.784, 15.986], [2.486, 3.04, 14.413], [7.302, 10.416, 12.336], [3.501, 1.209, 18.18], [6.776, 7.74, 19.696], [9.978, 1.069, 15.297], [7.113, 10.35, 14.25], [5.69, 4.322, 17.995], [6.404, 8.324, 14.778]]}, "run_times": ["melt and quench of 2 cells with the learned potential PET-MAD, 64 runs (167 atoms): 2,105 to 6,058 s each on 4 vCPUs (AMD EPYC, Intel Xeon).", "r²SCAN relaxation, 128 runs (167 atoms): 113 to 1,350 s each on 16 vCPUs (AMD EPYC, Intel Xeon).", "HSE06 single point, 4 runs (167 atoms): 551 to 1,048 s each on 16 vCPUs (Intel Xeon)."]}